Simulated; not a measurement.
{"formula": "GdAg2Si2", "space_group": "I4/mmm", "property": "altermagnetism and spin splitting", "method": {"name": "r²SCAN", "program": "dft", "known_error": "Its classing of a given order agreed with a second analysis for all 137 antiferromagnets in our tests, so it is as sure as the calculated order and structure."}, "notes": ["In the calculated order, spins are opposed in half of the Gd–Gd pairs at 4.16 Å and in all at 5.88 Å. The real crystal's pattern can be another.", "The remaining notes are on the crystal's structure and ground state.", "r²SCAN can choose the wrong magnetic order in a metal."], "values": {"is_altermagnet": false, "largest_spin_moment_within_a_sphere_μB": 7.1}, "structure": {"cell": {"a": 4.16, "c": 10.731}, "sites": [["Gd", "2a", 0, 0, 0], ["Ag", "4d", 0, 0.5, 0.25], ["Si", "4e", 0, 0, 0.3932]], "relaxed_in": "r²SCAN", "starting_structure": "a calculated one from the Materials Project"}, "ground_state": {"method": "r²SCAN", "program": "dft", "energy_above_hull_meV_per_atom": 0, "magnetic_order": "antiferromagnetic"}, "notes_on_the_results": {"notes": ["It isn't an altermagnet, since a translation takes one spin's atoms to the other's, which makes the two spins' bands the same at every k-point. None of the orders that were searched is one."]}}